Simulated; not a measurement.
{"formula": "Eu5Sn2As6", "space_group": "Pbam", "property": "orbital make-up of the electronic states", "method": {"name": "r²SCAN+rVV10, with Löwdin's projections of the states", "program": "our DFT code", "known_error": "In our tests on 61 crystals, our DFT code and VASP agreed within 0.05 eV on a centre and 1 point on a share nine times in ten, but another choice of orbitals often changes a share by 10 to 60% of itself, and typically moves a centre by 0.1 eV, or by 0.3 for an early metal's d and 0.7 for a metal's p."}, "notes": ["Our DFT code projects the states on free atoms' orbitals, made orthogonal by Löwdin's method, and our own script averages over energy, so counts and shares are approximate.", "A shell's centre is the mean energy of the middle 80% of its filled states, over all its element's atoms, and its marks are the means around their 10% and 90% points. Its count includes its share of the bonds, so a formally empty shell has one too.", "Energies are from the Fermi level, and states are counted down to −12 eV, or −17 for Eu 5d, Sn 5s, Sn 5p, As 4s and As 4p. A shell may have gaps between its marks, so its centre is a mean and needn't be a level. Weight in a distant band can pull a mark far out, and the centre too.", "Densities of states are of both spins, and are converged to about 5%, except beside narrow peaks and in dips. Those at the Fermi level are averaged over about 0.1 eV, so beside a steep edge they take in its tail.", "The rest of the states lies in shells that aren't named, such as most elements' outer s, or in no orbital, as between the atoms. Most metals' empty p shells aren't projected on, so their neighbours' counts and shares take in part of that weight.", "The d shell of Eu is wide enough to take in part of the neighbours' states, so its weight in the filled states and at the Fermi level can be too high.", "These states are calculated without spin–orbit coupling, which would split Eu 4f and Sn 5p.", "The remaining notes are on the crystal's structure and ground state.", "r²SCAN can make the volume of a compound of divalent Eu 5% too small."], "caution": "The crystal's structure or ground state is in some doubt; see the notes after the results.", "structure": {"cell": {"a": 12.089, "b": 13.735, "c": 4.205}, "sites": [["Eu", "2a", 0, 0, 0], ["Eu", "4g", 0.1253, 0.2448, 0], ["Eu", "4g", 0.1305, 0.566, 0], ["Sn", "4h", 0.2094, 0.8927, 0.5], ["As", "4g", 0.125, 0.7982, 0], ["As", "4h", 0.0733, 0.3963, 0.5], ["As", "4h", 0.1689, 0.0824, 0.5]], "relaxed_in": "r²SCAN+rVV10", "starting_structure": "a measured one from the Crystallography Open Database"}, "values": {"filled_shells": {"Eu 5d": {"electrons_per_atom": 1.5, "centre_eV": null, "lower_mark_eV": null, "upper_mark_eV": -1.2}, "Eu 4f": {"electrons_per_atom": 6.9, "centre_eV": -0.37, "lower_mark_eV": -0.5, "upper_mark_eV": -0.3}, "Sn 5s": {"electrons_per_atom": 1.2, "centre_eV": -8.74, "lower_mark_eV": -12.5, "upper_mark_eV": -5.6}, "Sn 5p": {"electrons_per_atom": 2.2, "centre_eV": null, "lower_mark_eV": null, "upper_mark_eV": -2.6}, "As 4s": {"electrons_per_atom": 1.5, "centre_eV": -11.04, "lower_mark_eV": -12.3, "upper_mark_eV": -7.3}, "As 4p": {"electrons_per_atom": 3.7, "centre_eV": -2.92, "lower_mark_eV": -5.1, "upper_mark_eV": -1.6}}, "states_at_the_fermi_level_per_eV_per_atom": 0.22, "mean_states_per_eV_per_atom_in_ranges_from_the_fermi_level": {"−1.5 to 0 eV": 1.9, "−0.3 to 0 eV": 1.88, "0 to 0.3 eV": 0.21, "0 to 1.5 eV": 0.52}, "shares_at_the_fermi_level_percent": {"Eu 4f": 61, "As 4p": 14, "Eu 5d": 13, "Sn 5s": 4, "Sn 5p": 4, "As 4s": 2, "the rest": 2}, "states_at_the_fermi_level_per_eV_per_atom_of_its_element": {"Eu 5d": 0.075, "Eu 4f": 0.35, "Sn 5s": 0.056, "Sn 5p": 0.051, "As 4s": 0.009, "As 4p": 0.066}}, "ground_state": {"method": "r²SCAN+rVV10", "program": "our DFT code", "energy_above_hull_meV_per_atom": 0, "magnetic_order": "ferromagnetic"}, "notes_on_the_results": {"notes": ["Part of Eu 5d lies far down, among the s bands, which pull its lower mark down to −11.2 eV, and can pull its centre too, which comes out at −4.05 eV, so neither is given as a value.", "Part of Sn 5p lies far down, among the s bands, which pull its lower mark down to −11.3 eV, and can pull its centre too, which comes out at −4.94 eV, so neither is given as a value.", "Within 1.5 eV of the Fermi level the density of states, per eV and atom and averaged over about 0.1 eV, is highest (10.11) at −0.35 eV. It stays above half of that from −0.47 to −0.23 eV. Within 1.5 eV of the Fermi level it is lowest (0.007) at −0.80 eV.", "The remaining notes are on the crystal's structure and ground state.", "r²SCAN puts europium's filled 4f states too high, which often closes a gap, and then makes its magnetic order unreliable. In that functional the crystal's electrons nearly fill whole bands, so the real one may well be a semiconductor.", "Spin–orbit coupling takes the ground state's density of states at the Fermi level from 0.22 to 0.50 per eV per atom.", "r²SCAN+rVV10 can choose the wrong magnetic order in a metal."]}, "run_times": {"this_property": ["Our DFT code, r²SCAN+rVV10 single point with density of states (26 atoms, 81 k-points, 480-point k-mesh for the density of states, spin-polarised): 12 min on 16 vCPUs (Intel Xeon)."]}}